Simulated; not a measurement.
{"fragment": "CH2CHCH", "formula": "C3H4", "covered_by": "Al*, 12 in the cell, or 11.9 a nm²", "face": "RhAl(110)", "about": "Part of a network of reactions for the thermal atomic layer deposition of RhAl on itself. The slab was cut from the crystal at rev-vdW-DF2's lattice (a = 2.990 Å), and is 6.4 Å thick, with its lowest 50% of atoms held and Al and Rh outermost. In rev-vdW-DF2 it had the lowest surface energy of 8 endings of 5 low-index faces that aren't polar, each in its smallest cell, at chemical potentials midway between those of the film's equilibria with its two neighbouring solids. In rev-vdW-DF2's tests of this slab with Cl, CO and an adatom, a finer k-mesh than the energies' moved an energy of adsorption by up to 0.04 eV (2.3%), a wider cell (where the site was the same) by 0.009 eV (0.5%), and more held layers by 0.06 eV (3.7%), where the percentages are of those energies' mean size.", "method": "Plane-wave PAW DFT in our DFT code. rev-vdW-DF2 made the structures and vibrations, from starts that learned potentials proposed, and r²SCAN+rVV10, optB88-vdW and RPBE are single points on those structures. optB88-vdW is close kin to rev-vdW-DF2, so their agreement shows little. RPBE has no dispersion, so it binds large fragments too weakly, to the slab and to each other. A star marks what is adsorbed. Energies are electronic, with no zero-point energy unless they say so. PET-MAD ran with D3 dispersion. The slab is Al32Rh32, with its lowest 32 atoms held, in a cell of 1.01 nm² by 25 Å, with a dipole correction. Its k-mesh is 2×2 shifted for structures and 3×3 for energies, which are extrapolated from a Gaussian smearing of 0.2 eV. Each energy had a search for lower electronic states. rev-vdW-DF2's also tested for a magnet, and the other methods have spin only where it found one. In a bond or a structure the slab's atoms are marked (s) and the layer's (l), and z is from the slab's highest atom under the layer alone. Atoms count as bonded within 1.22 times the sum of their covalent radii plus 0.1 Å, and hollows of different stacking aren't told apart. Wavenumbers are with the slab held still, so by the reduced mass the stretch of a bond to one of its atoms is too low, by up to about half where that atom is much the lighter. The layer is held still too, so the stretch of a heavy atom's bond to one of its light atoms can be several times too low. The layer serves as the surface. Its atoms stay near their places in the lowest arrangement found in which all touch the slab, and none of the slab's moves by over about 1.8 Å. Each energy is taken against that layer alone. Whatever the equation names is added to the whole layer. Whether such a layer would form, or last at a process's temperature, isn't tested here.", "the_layer_alone_in_rev-vdW-DF2": {"copies_by_their_bonds": {"Al to 2 Al and 2 Rh": 8, "Al to 2 Al": 4}, "contacts_of_bonding_length_between_copies": {"Al–Al": 20}}, "known_errors": ["Against 9 binding energies of H, O and small molecules on Ru, Rh and Ir, derived from measurements, the mean absolute error was 0.33 eV (29% of the mean size) in rev-vdW-DF2, 0.49 (43%) in r²SCAN+rVV10, 0.33 (29%) in optB88-vdW and 0.29 (25%) in RPBE. In rev-vdW-DF2, all of them were too strong. RPBE's error is mostly that of NH₃ and two alkanes, which it binds too weakly or not at all. In rev-vdW-DF2, 7 differences between them of over 0.2 eV (0.61 on average) were 25% off, and 100% had the right sign. So rev-vdW-DF2 missed our pass mark (0.2 eV and 25%, with differences under 50% off and 85% right in sign). Trends between faces are barely tested. No measured case had a halogen, a precursor or a large ligand, or was on Mo or a compound.", "That check is of clean faces. Among spectators only two values were checked, water's binding among O on Ru and CO's barrier to burning among O on Rh (with 0.44 of a layer, against the measured 0.5), and the mean absolute error was 0.18 eV (20% of the mean size) in rev-vdW-DF2, 0.33 (37%) in r²SCAN+rVV10, 0.18 (21%) in optB88-vdW and 0.27 (30%) in RPBE. These are too few for a pass.", "A lower arrangement may exist. A fragment that is no step's reactant has seldom had such a start.", "Of 161 random states and tops on covered faces, a search twice as long from another seed found one lower by over 0.1 eV for 29 (18%), by 1.12 eV at most, and only a higher one for 25. It found one for 1 of the 2 that had none.", "In 14 random cases with no spin in the narrower cells, VASP's r²SCAN+rVV10 gave the saddles' heights over their two ends within 0.008 eV of this program's on average (1.0% of their mean size), and 0.04 eV at worst."], "search": "The learned potential PET-MAD relaxed 112 starts, and then 64 changes to the lowest. Another learned potential relaxed the lowest again, with more starts. DFT relaxed 5 of the proposed structures.", "reaction": "3 CH4(g) → CH2CHCH* + 4 H2(g)", "its_energy_eV": {"covered": {"rev-vdW-DF2": 2.75, "r²SCAN+rVV10": 2.94, "optB88-vdW": 2.69, "RPBE": 3.65, "range": "0.96 eV, 32% of their mean size (0.25 eV without RPBE)", "signs": "agree"}, "clean": {"rev-vdW-DF2": 3.22, "r²SCAN+rVV10": 3.45, "optB88-vdW": 3.27, "RPBE": 4.3}}, "rise_from_the_clean_face_eV": {"rev-vdW-DF2": -0.47, "r²SCAN+rVV10": -0.51, "optB88-vdW": -0.57, "RPBE": -0.65, "range": "0.18 eV, 33% of their mean size (0.10 eV without RPBE)", "signs": "agree"}, "in_rev-vdW-DF2": {"bonded": "C to 2 Al; C to 1 Al (×2)", "bonded_on_the_clean_face": "C to 1 Al and 1 Rh (×2); C to 1 Al", "bonds_to_the_slab_Å": {"C1–Al(l)": [2.03, 2.16], "C3–Al(l)": [2.44], "C5–Al(l)": [2.04]}, "own_bonds_Å": {"C1–H2": 1.1, "C1–C3": 1.38, "C3–H4": 1.1, "C3–C5": 1.49, "C5–H6": 1.1, "C5–H7": 1.11}, "bader_charge_e": -1.68, "bader_charges_e": {"C1": -1.01, "H2": 0.03, "C3": -0.12, "H4": 0.03, "C5": -0.65, "H6": 0.01, "H7": 0.02}, "work_function_eV": {"the_layer_alone": 4.58, "with_it": 4.15}, "structure_Å": "C1 0.00 0.00 3.78; H2 0.03 0.98 4.28; C3 -0.72 -0.97 4.45; H4 -1.22 -0.67 5.39; C5 -0.89 -2.40 4.05; H6 -1.81 -2.81 4.49; H7 -0.05 -2.99 4.47; Al(l) -1.64 -0.07 2.37; Al(l) 1.16 -0.15 2.12; Al(l) -0.83 -2.80 2.05"}, "run_times": ["a search for a fragment's layers with the learned potential PET-MAD (84 atoms): 952 s on 16 vCPUs (AMD EPYC).", "anneals by molecular dynamics, and relaxations with a learned potential, and not DFT (76 atoms): 121 s on one shared H100.", "relaxations with a learned potential, and not DFT, 2 runs (76 to 83 atoms): 1 to 27 s each on one shared H100.", "rev-vdW-DF2 relaxation of a slab in our DFT code, 10 runs (76 to 83 atoms): 30 to 148 s each on 16 vCPUs (AMD EPYC, Intel Xeon).", "rev-vdW-DF2 single point on a slab in our DFT code, with a search for lower electronic states, 4 runs (76 to 83 atoms): 47 to 539 s each on 16 vCPUs (AMD EPYC, Intel Xeon).", "a search for a fragment's poses with the learned potential PET-MAD (83 atoms): 541 s on 16 vCPUs (AMD EPYC).", "r²SCAN+rVV10 single point on a slab in our DFT code, with a search for lower electronic states, 2 runs (76 to 83 atoms): 81 to 159 s each on 16 vCPUs (AMD EPYC, Intel Xeon).", "optB88-vdW single point on a slab in our DFT code, with a search for lower electronic states, 2 runs (76 to 83 atoms): 28 to 60 s each on 16 vCPUs (AMD EPYC).", "RPBE single point on a slab in our DFT code, with a search for lower electronic states, 2 runs (76 to 83 atoms): 22 to 27 s each on 16 vCPUs (AMD EPYC).", "rev-vdW-DF2 force constants of an adsorbate by finite differences in our DFT code, 2 runs (83 atoms): 270 to 327 s each on 16 vCPUs (AMD EPYC, Intel Xeon)."]}